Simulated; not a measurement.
{"formula": "Ba5In2Ge", "space_group": "I4/mcm", "property": "relaxed structure and formation energy", "method": {"name": "r²SCAN", "program": "dft", "known_error": "On alloys and other crystals with few anions or none in our tests, it missed measured formation enthalpies by 0.05 eV per atom and volumes by 1.5% on average. Its competing phases and elements may have used any of our builds. Put on one zero, their energies agreed within 0.13 meV per atom in nine of ten, but about one magnetic run in fifty ended in another state."}, "notes": ["The hull is built from a list of measured and predicted phases of these elements, in the same method. Most of those were relaxed by a learned potential and then loosely by DFT, which in a few left the potential's cell as it was.", "The states at the Fermi level are averaged over about 0.1 eV.", "A label such as Ba1 counts that element's sites, in the structure's order.", "The formation energy is relative to bcc Ba, tetragonal In and diamond Ge.", "Our list of phases has no other structure of this formula, so none was compared."], "caution": "Some of these results are doubtful; see the notes after them.", "values": {"formation_energy_eV_per_atom": -0.481, "energy_above_hull_meV_per_atom": 68, "cohesive_energy_eV_per_atom": 2.84, "band_gap_eV": 0.0, "states_at_fermi_level_per_eV_per_atom": 0.49, "unenhanced_sommerfeld_coefficient_mJ_per_K2_per_mol_of_atoms": 1.16, "density_g_per_cm3": 4.83, "volume_Å3_per_atom": 42.54, "magnetic_order": "ferromagnetic", "kind_of_order_is_decided_in_this_method": false, "net_moment_μB_per_formula_unit": 1.69, "dimensions_of_bonding": 3, "is_polar": false, "nearest_neighbours_Å": {"In–In": 2.79, "Ba–In": 3.6, "Ba–Ge": 3.68}, "neighbours": {"Ba1": "4 In at 3.60 Å and 8 Ba at 4.15 Å", "Ba2": "3 In (1 at 3.66 and 2 at 3.73 Å), 2 Ge at 3.68 Å and 10 Ba at 3.82 to 4.73 Å", "In": "1 In at 2.79 Å and 8 Ba (2 at 3.60, 2 at 3.66 and 4 at 3.73 Å)", "Ge": "8 Ba at 3.68 Å [2 more Ba at 4.29 Å]"}, "lowest_mixture_of_other_formulas": [{"formula": "Ba2Ge", "space_group": "Pnma", "share_of_atoms": 0.375, "formation_energy_eV_per_atom": -0.64, "structure_is_from": "the Materials Project"}, {"formula": "BaIn", "space_group": "Cmcm", "share_of_atoms": 0.338, "formation_energy_eV_per_atom": -0.579, "structure_is_from": "the Materials Project"}, {"formula": "Ba28In11", "space_group": "Imm2", "share_of_atoms": 0.287, "formation_energy_eV_per_atom": -0.395, "structure_is_by_analogy": true}], "energy_above_that_mixture_meV_per_atom": 68}, "structure": {"cell": {"a": 8.904, "c": 17.17}, "sites": [["Ba", "4c", 0, 0, 0], ["Ba", "16l", 0.1834, 0.6834, 0.1502], ["In", "8h", 0.3894, 0.8894, 0], ["Ge", "4a", 0, 0, 0.25]], "relaxed_in": "r²SCAN", "before_relaxation": {"source": "a guess, made by putting other elements into a known structure and scaling its cell", "space_group": "I4/mcm", "cell": {"a": 9.063, "c": 16.659}, "sites": [["Ba", "4c", 0, 0, 0], ["Ba", "16l", 0.1775, 0.6775, 0.1376], ["In", "8h", 0.3883, 0.8883, 0], ["Ge", "4a", 0, 0, 0.25]]}}, "notes_on_the_results": {"notes": ["DFT reaches this structure both by itself and after a learned potential has taken the relaxation's first steps. No distortion of lower symmetry was looked for, except any that an order of spins or orbitals brings, so the crystal may be unstable against one.", "The magnetic order is undecided, since the lowest states are too close to rank with confidence. DFT often gives a metal weak moments that the real one lacks, so this one's may not be real."]}, "run_times": {"relaxation_and_ground_state": ["The learned potential PET-MAD, first guess at the structure, which DFT may not use (16 atoms): 14 s on 4 vCPUs (AMD EPYC).", "r²SCAN single point, 3 runs (16 atoms): from 19 s (75 k-points, light settings) to 33 s (16 k-points, spin-polarised) on 4 vCPUs (AMD EPYC), summing to 83 s.", "r²SCAN single point, 7 runs (16 atoms, 75 k-points, spin-polarised, light settings): 12 to 49 s each on 16 vCPUs (AMD EPYC), summing to 3.0 min.", "r²SCAN relaxation, 7 runs (16 atoms): from 15 s (75 k-points, 6 steps) to 43 s (147 k-points, spin-polarised, 3 steps) on 16 vCPUs (AMD EPYC), summing to 2.8 min.", "r²SCAN single point with band energies (16 atoms, 147 k-points, bands at 61 k-points, spin-polarised): 46 s on 16 vCPUs (AMD EPYC).", "Together these used 1.8 vCPU-hours."]}}